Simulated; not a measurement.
{"formula": "CuMgAuO4", "space_group": "Imma", "property": "infrared spectrum", "method": {"name": "r²SCAN, from the harmonic vibrations at Γ and the Born charges", "program": "dft", "known_error": "In our tests of r²SCAN on 200 measured infrared and Raman lines of 41 crystals, half of the frequencies were within 1.6% and nine in ten within 7%, soft ones worst, but no intensity was compared with a measurement."}, "notes": ["By symmetry, the optical modes are 5Ag + 2B1g + 4B2g + 4B3g, seen in Raman spectra alone; 8B1u + 6B2u + 6B3u, seen in infrared spectra alone; and 4Au, seen in neither.", "Only a few kinds of bond are examined in naming a mode's motion, so it may also stretch others.", "The lines are at their harmonic, transverse frequencies. Stability away from Γ wasn't calculated. Intensities are areas, averaged over directions and for a mole of the formula as it's written. A relative one has the largest as 100, and is null where symmetry forbids the line. Brackets give the direction of the field that is absorbed. Only the main shares of the kinetic energy are given.", "The values leave out spin–orbit coupling.", "The remaining notes are on the crystal's structure and ground state.", "r²SCAN binds monovalent Cu in oxides too weakly against divalent Cu and the metal, by about 0.1 eV for each Cu atom in our test against measurement. So it makes Cu₂O unstable against CuO and Cu, though the real one is stable.", "r²SCAN puts Cu's and Ag's filled d levels too high, so such a compound's gap is typically 0.8 to 1.5 eV too narrow, and can close."], "caution": "Some of these results are doubtful; see the notes after them.", "structure": {"cell": {"a": 5.453, "b": 5.789, "c": 11.821}, "sites": [["Cu", "4c", 0.25, 0.25, 0.25], ["Mg", "4e", 0, 0.25, 0.6434], ["Au", "4a", 0, 0, 0], ["O", "8h", 0, 0.0401, 0.2646], ["O", "8i", 0.2376, 0.25, 0.9671]], "relaxed_in": "r²SCAN", "starting_structure": "a calculated one from the Alexandria database"}, "values": {"infrared_active_lines": 20, "strongest_line_cm-1": null}, "ground_state": {"method": "r²SCAN", "program": "dft", "energy_above_hull_meV_per_atom": 93, "magnetic_order": "none"}, "notes_on_the_results": {"notes": ["In r²SCAN the gap is only 0.19 eV, under the 0.3 eV that we ask of an infrared spectrum. So the spectrum's numbers are only as calculated, and none but the number of lines counts as a value.", "The second strongest line, at 584 cm⁻¹, is 91% as strong as the strongest, so a small error could make them change places.", "The Born charges, as means over directions and each element's atoms, are 1.98 for Cu, 2.26 for Mg, 2.15 for Au and −1.60 for O. A line's dipole needn't follow from the mean Born charges, since their principal values run from 0.73 to 4.20 for Cu, from 0.56 to 4.35 for Au and from −2.49 to −0.64 for O."]}, "run_times": {"this_property": ["r²SCAN DFPT Γ-point phonons, permittivity and Born charges with their ground state (14 atoms, 200 k-points, further k-points of its own for the field's response): 46 s on 16 vCPUs (AMD EPYC)."]}}